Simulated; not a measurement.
{"formula": "BaLaF5", "space_group": "P4/mmm", "property": "phonon spectrum", "method": {"name": "harmonic phonons by finite displacements in r²SCAN", "program": "Our DFT code for the forces and phonopy 4.13 for the interpolation, with our own scripts for the force constants and sums", "known_error": "In our tests of r²SCAN, 11 of 136 crystals with a measured structure had an imaginary mode, and in 7 crystals whose lowest mode was at 20i to 73i cm⁻¹, VASP's lay within 9 cm⁻¹ of it."}, "notes": ["The force constants are from frozen waves at 10 distinct wavevectors, on a superlattice that is at least 16 Å across.", "The LO–TO splitting is from Born charges and ε∞ found by perturbation theory in our DFT code with r²SCAN.", "The optical frequencies at Γ are without the shift of the longitudinal modes.", "The zone's boundary is listed only where a wave doubles the cell.", "The dispersion's lines are in the reciprocal axes of the conventional cell, and run from Γ up to the wave that doubles the primitive cell. A point with * is interpolated, which is least sure for the lowest branches, and can make a real mode imaginary. At ζ = 0 the longitudinal modes have their shift for that direction.", "A negative frequency is an imaginary one.", "The remaining notes are on the crystal's structure and ground state.", "The gap of a halide in r²SCAN is typically 25 to 35% too narrow, by our tests."], "caution": "Some of these results are doubtful; see the notes after them.", "values": {"has_imaginary_modes": true, "most_imaginary_frequency_cm-1": -73, "most_imaginary_at": "M", "highest_frequency_cm-1": 445, "optical_frequencies_at_gamma_cm-1": [72, 72, 112, 141, 141, 142, 149, 149, 175, 175, 215, 314, 317, 317, 327, 327, 328, 396], "highest_longitudinal_frequency_at_gamma_cm-1": 425, "frequencies_at_zone_boundary_cm-1": {"M": [-73, -56, 80, 80, 82, 92, 152, 152, 171, 196, 196, 222, 243, 243, 245, 284, 289, 334, 334, 340, 445], "A": [-37, 71, 79, 79, 92, 93, 132, 132, 147, 188, 188, 246, 249, 260, 268, 268, 288, 328, 328, 329, 445], "X": [38, 52, 72, 103, 124, 131, 151, 158, 165, 166, 180, 184, 237, 256, 266, 311, 313, 319, 339, 369, 417], "R": [50, 56, 88, 90, 131, 134, 143, 150, 156, 159, 184, 190, 243, 261, 299, 302, 321, 323, 326, 346, 414], "Z": [52, 52, 68, 68, 91, 96, 132, 132, 144, 144, 179, 179, 226, 239, 311, 311, 323, 332, 332, 400, 402]}, "dispersion_cm-1": {"(ζ, 0, 0)": {"ζ = 0": [0, 0, 0, 72, 86, 113, 141, 141, 142, 149, 156, 175, 215, 262, 314, 317, 327, 327, 328, 396, 425], "ζ = 1/8*": [21, 29, 53, 71, 102, 107, 139, 144, 145, 151, 158, 176, 218, 260, 308, 317, 325, 326, 330, 391, 425], "ζ = 1/4*": [39, 48, 70, 94, 96, 132, 133, 150, 153, 158, 163, 179, 224, 256, 293, 315, 322, 322, 333, 381, 423], "ζ = 3/8*": [45, 49, 70, 98, 121, 127, 148, 155, 162, 163, 174, 182, 232, 255, 275, 312, 316, 320, 337, 372, 419], "ζ = 1/2": [38, 52, 72, 103, 124, 131, 151, 158, 165, 166, 180, 184, 237, 256, 266, 311, 313, 319, 339, 369, 417]}, "(ζ, ζ, 0)": {"ζ = 0": [0, 0, 0, 72, 86, 113, 141, 141, 142, 149, 156, 175, 215, 262, 314, 317, 327, 327, 328, 396, 425], "ζ = 1/8*": [38, 43, 65, 86, 100, 103, 131, 139, 148, 159, 168, 171, 220, 264, 303, 311, 317, 330, 331, 386, 428], "ζ = 1/4": [35, 67, 94, 96, 100, 112, 138, 141, 142, 176, 183, 192, 230, 268, 277, 290, 299, 333, 336, 366, 436], "ζ = 3/8*": [-56, 36, 75, 90, 95, 103, 147, 160, 160, 186, 188, 215, 239, 254, 259, 277, 291, 334, 338, 345, 443], "ζ = 1/2": [-73, -56, 80, 80, 82, 92, 152, 152, 171, 196, 196, 222, 243, 243, 245, 284, 289, 334, 334, 340, 445]}, "(0, 0, ζ)": {"ζ = 0": [0, 0, 0, 72, 72, 128, 141, 141, 149, 149, 175, 175, 215, 242, 317, 317, 327, 327, 328, 396, 406], "ζ = 1/8*": [18, 18, 26, 71, 71, 126, 140, 140, 148, 148, 175, 175, 217, 241, 316, 316, 328, 328, 328, 396, 405], "ζ = 1/4*": [35, 35, 51, 71, 71, 120, 137, 137, 146, 146, 177, 177, 220, 240, 313, 313, 326, 330, 330, 398, 404], "ζ = 3/8*": [47, 47, 69, 69, 74, 109, 134, 134, 144, 144, 179, 179, 224, 240, 311, 311, 324, 332, 332, 399, 403], "ζ = 1/2": [52, 52, 68, 68, 91, 96, 132, 132, 144, 144, 179, 179, 226, 239, 311, 311, 323, 332, 332, 400, 402]}}, "density_of_states": {"bin_width_cm-1": 25, "percent_of_modes": [0, 4, 6, 9, 7, 13, 9, 7, 2, 5, 5, 6, 7, 11, 2, 1, 2, 2], "percent_imaginary": 0.9}, "mean_frequency_cm-1": null, "zero_point_energy_meV_per_atom": null, "vibrational_entropy_J_per_K_mol_atoms": null, "isochoric_heat_capacity_J_per_K_mol_atoms": null}, "structure": {"cell": {"a": 4.077, "c": 6.548}, "sites": [["Ba", "1a", 0, 0, 0], ["La", "1d", 0.5, 0.5, 0.5], ["F", "1c", 0.5, 0.5, 0], ["F", "4i", 0, 0.5, 0.3]], "relaxed_in": "r²SCAN", "starting_structure": "a calculated one from the Alexandria database"}, "ground_state": {"method": "r²SCAN", "program": "our DFT code", "energy_above_hull_meV_per_atom": 29, "magnetic_order": "none"}, "notes_on_the_results": {"notes": ["There are imaginary modes at 2 of the 10 wavevectors that were calculated. The lowest calculated mode is 73i cm⁻¹ at M. It has 61% of its kinetic energy on La and 39% on F, and moves the atoms mostly along c. F moves furthest. So the crystal would distort at 0 K, unless zero-point motion prevents it. Heat can make such a structure stable, which harmonic phonons can't show.", "The sums over the modes don't count as values, since they need every mode to be real. With every imaginary mode, which is 0.9% of all, taken as a real one of the same size, the sums over the zone give a mean frequency of 205 cm⁻¹, a zero-point energy of 38.1 meV per atom, and at 298 K an entropy of 30.9 and a heat capacity of 22.6 J/(K·mol of atoms)."]}, "run_times": {"this_property": ["Our DFT code, r²SCAN single point, 25 runs: from 6 s (7 atoms, 128 k-points) to 19 s (14 atoms, 64 k-points) on 4 vCPUs (AMD EPYC), summing to 5.7 min.", "Our DFT code, r²SCAN single point, 20 runs (28 atoms, 32 k-points): 10 to 15 s each on 16 vCPUs, summing to 4.2 min.", "Our DFT code, r²SCAN DFPT permittivity and Born charges with their ground state (7 atoms, 96 k-points, further k-points of its own for the field's response): 10 s on 4 vCPUs (AMD EPYC).", "phonopy, phonon spectrum and thermal properties from given force constants (7 atoms): 2 s on 4 vCPUs (AMD EPYC).", "phonopy, phonon density of states from given force constants (7 atoms): 2 s on 4 vCPUs (AMD EPYC).", "phonopy, phonon dispersion from given force constants (7 atoms): 1 s on 4 vCPUs (AMD EPYC).", "Together these used 91 vCPU-minutes."]}}